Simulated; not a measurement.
{"formula": "BaSr2As2", "space_group": "P-3m1", "property": "point defect", "of": {"defect": "interstitial As"}, "method": {"name": "HSE06 supercell at one k-point, with the atoms held where r²SCAN+rVV10 left them after a search in PBEsol, and corrected for its size", "program": "VASP 6.6.1, with our DFT code for the band gap and the permittivities, and pydefect 0.10.1 for the correction", "known_error": "This sort of defect wasn't checked systematically, but donors' levels deeper than 0.1 eV were 0.3 eV from measured ones on average, and anion vacancies' 0.5 eV; it binds localised holes less deeply than our study in r²SCAN, by up to 2 eV in the widest gaps."}, "notes": ["Charges from +3 to −3 were calculated, in a supercell of 50 atoms whose images lie 11.9 Å apart. There, at one mean-value k-point, away from Γ, VASP relaxed 25 defect structures with PBEsol, and then, with r²SCAN+rVV10, the best at each charge that the defect held. A relaxation stops, often at its first step in the second functional, once it is predicted to gain under 4 meV more in the first or 8 meV in the second, and that gain is counted. One that runs out of steps may have up to 50 meV left. The size correction (after Kumagai and Oba) uses a static permittivity of 13.6 to 15.8 by axis.", "Each charge's spin was chosen at a k-point that splits degenerate levels, and in PBEsol unless another came close there, so a higher one may be the true one. Only its likeliest places were calculated, so a lower one may have been missed. Only the nearest neighbours are listed, so longer bonds may be left out.", "The remaining notes are on the crystal's structure and ground state.", "The gap in r²SCAN+rVV10 is typically 20 to 30% too narrow, by our tests."], "caution": "Some of these results are doubtful; see the notes after them.", "structure": {"cell": {"a": 5.116, "c": 7.905}, "sites": [["Ba", "1a", 0, 0, 0], ["Sr", "2d", "1/3", "2/3", 0.3496], ["As", "2d", "1/3", "2/3", 0.7591]], "relaxed_in": "r²SCAN+rVV10", "starting_structure": "a calculated one from the Alexandria database"}, "values": {"host_band_gap_eV": 2.02, "stable_charges": [3, 2, 1, -1, -3], "further_charges_may_be_stable": true, "transition_levels": [{"charges": "+3/+2", "above_valence_band_eV": 0.12, "below_conduction_band_eV": 1.9}, {"charges": "+2/+1", "above_valence_band_eV": 0.24, "below_conduction_band_eV": 1.79}, {"charges": "+1/-1", "above_valence_band_eV": 0.99, "below_conduction_band_eV": 1.03}, {"charges": "-1/-3", "above_valence_band_eV": 1.64, "below_conduction_band_eV": 0.38}]}, "ground_state": {"method": "r²SCAN+rVV10", "program": "our DFT code", "energy_above_hull_meV_per_atom": 2, "magnetic_order": "none"}, "notes_on_the_results": {"notes": ["VASP then ran HSE06 on eight of the defect's structures and on the perfect cell, with the atoms held. Those are the states that were stable in r²SCAN or might become so, and the hybrid hasn't tested any other charge. The valence-band top is the perfect cell's highest level, moved by r²SCAN's step from its k-point to the true top, and the gap of 2.0 eV is HSE06's by our DFT code.", "As the Fermi level rises through the gap, the defect's charge goes from +3 to +2, then +1, then −1, then −3. (+3/+2) lies 0.12 eV above the valence-band top and 1.90 eV below the conduction-band bottom. (+2/+1) lies 0.24 eV above the valence-band top and 1.79 eV below the conduction-band bottom. (+1/−1) lies 0.99 eV above the valence-band top and 1.03 eV below the conduction-band bottom. It takes more than one electron at once, but there the charge 0 lies 0.07 eV higher, so near that a negative U isn't shown. (−1/−3) lies 1.64 eV above the valence-band top and 0.38 eV below the conduction-band bottom. It takes more than one electron at once, but there the charge −2 lies 0.03 eV higher, so near that a negative U isn't shown.", "Counting from the valence-band top, the study from r²SCAN+rVV10's energies, in the same gap, has (+2/+1) at 0.29 eV; (+1/0) at 0.91 eV; (0/−1) at 0.96 eV; (−1/−2) at 1.49 eV; (−2/−3) at 1.64 eV. That study's energy at a charge of −2 isn't plain r²SCAN's, whose self-interaction tends to spread a carrier. The trapped hole's energy is taken from its orbital, as calculated in the same structure without that carrier.", "At a charge of −3, it has 6 Sr at 3.02 Å and 2 Ba at 3.76 Å. At a charge of −1, it has 1 As at 2.57 Å and 3 Sr at 2.97 to 3.02 Å. At a charge of +1, it has 2 As at 2.56 Å and 1 Sr at 2.98 Å, and 2 Sr atoms have moved 0.6 to 0.7 Å away from it. At a charge of +2, with one unpaired electron and 61% of the atoms' spin on two As, it has 2 As at 2.54 Å and 1 Sr at 3.06 Å, and 2 Sr atoms have moved 0.6 to 0.7 Å off their sites. At a charge of +3, it has 3 As at 2.61 to 2.66 Å.", "With self-interaction taken out, the study in r²SCAN traps a hole 1.64 eV from the valence-band top, at a charge of −2. Methods can differ by half an eV or more on such a carrier, even on one structure.", "At a charge of +3 and 0 at least one starting structure didn't settle, or rearranged the whole cell, and is left out. That near the valence-band top, and at so high a charge, (+3/+2) and (+2/+1) may not lie in the gap at all, given the error of the correction for the cell's size. The search stops at a charge of +3, though the defect has more electrons to lose. So a level may be missing where the Fermi level is low.", "The charge +2 is stable by only 0.06 eV, which is within this method's error, so it may not be stable at all."]}, "run_times": {"this_property": ["Our DFT code, r²SCAN single point, 2 runs (5 atoms): 7 s (75 k-points) and 9 s (288 k-points) on 4 vCPUs (AMD EPYC).", "Our DFT code, r²SCAN single point with band energies, 4 runs (5 atoms, 75 k-points): from 8 s (bands at 21 k-points) to 12 s (bands at 61 k-points) on 4 vCPUs (AMD EPYC), summing to 38 s.", "Our DFT code, HSE06 single point with band energies (5 atoms, 75 k-points, bands at 3 k-points): 32 s on 16 vCPUs (AMD EPYC).", "Our DFT code, r²SCAN single point with band energies (5 atoms, 144 k-points, bands at 4 k-points): 6 s on 4 vCPUs (AMD EPYC).", "Our DFT code, r²SCAN DFPT Γ-point phonons, permittivity and Born charges with their ground state (5 atoms, 108 k-points, further k-points of its own for the field's response): 24 s on 16 vCPUs (AMD EPYC).", "pydefect, finite-size charge corrections, 45 runs: 2 to 5 s each on 4 vCPUs, summing to 1.8 min.", "Its runs, timed or not, include those on the perfect crystal, and the semilocal search for the defect's structures."]}}